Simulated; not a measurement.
{"formula": "K5CuSb2", "space_group": "R-3m", "property": "quasiparticle band gap", "method": {"name": "G₀W₀ from r²SCAN with the DFT code's correction for the incomplete basis, without phonons or spin–orbit coupling, but for the values that name the coupling", "program": "The DFT code, with the basis correction from", "known_error": "In our tests on 40 compounds of Cu, G₀W₀ from r²SCAN with the basis correction and the self-energy's diagonal alone missed 26 measured band gaps by 0.3 eV on average (by 14% in the median) and by 0.8 at worst, and was too wide in 6 and too narrow in 20. It lay from 0.19 eV below to 0.78 eV above the 14 measured optical gaps, which excitons can lower, and differed from them by 7% in the median. Spin–orbit coupling was included in those tests."}, "notes": ["For the gap with spin–orbit coupling, each band edge is moved as the coupling moves it in r²SCAN.", "Coordinates of k are in the reciprocal axes of the conventional cell."], "structure": {"cell": {"a": 5.892, "c": 27.878}, "sites": [["K", "3a", 0, 0, 0], ["K", "6c", 0, 0, 0.1364], ["K", "6c", 0, 0, 0.2834], ["Cu", "3b", 0, 0, 0.5], ["Sb", "6c", 0, 0, 0.4114]], "relaxed_in": "r²SCAN+rVV10", "starting_structure": "a calculated one from the Materials Project"}, "values": {"band_gap_eV": 1.94, "gap_type": "indirect", "valence_top_at": "zone-boundary point k = (0, 0, 1.5)", "conduction_bottom_at": "Γ", "least_direct_gap_eV": 2.08, "least_direct_gap_at": "Γ", "numerical_error_eV": 0.25, "quasiparticle_weight_at_valence_top": 0.73, "quasiparticle_weight_at_conduction_bottom": 0.78, "gap_between_the_same_states_in_r²SCAN_eV": 1.37, "gap_between_the_same_states_with_bare_exchange_eV": 6.4, "band_gap_with_spin_orbit_eV": 1.8, "least_direct_gap_with_spin_orbit_eV": 1.96}, "ground_state": {"method": "r²SCAN+rVV10", "program": "dft", "energy_above_hull_meV_per_atom": 4, "band_gap_eV": 1.33, "band_gap_with_spin_orbit_eV": 1.2, "magnetic_order": "none"}, "notes_on_the_results": {"notes": ["G₀W₀ starts from r²SCAN without rVV10, whose gap on this structure is 1.37 eV.", "On 50 k-points, with the screening and the empty bands cut off at 100 eV, G₀W₀'s gap is an unconverged 1.86 eV between the final edge states. Extrapolating the mesh, from 25 and 50 points, changes that by 0.00 eV. The DFT code's own correction for the incomplete basis, taken from two further runs on that finer mesh, one without it and one with it and with the program's own choice of bands and screening cutoff, changes it by +0.07 eV. The numerical error is about ±0.25 eV, mostly from the basis. The basis's share of that error isn't measured for this crystal, but is taken as 40% of the correction, and at least 0.25 eV.", "The compact d levels of Cu converge very slowly with the basis in GW, so where they form a band edge, the gap rests on the DFT code's correction for that basis, and may be off by a few tenths of an eV.", "As is usual, this G₀W₀ takes only the self-energy's diagonal, and linearises the quasiparticle equation. The weights Z are from the runs without the basis correction.", "The DFT code gives the quasiparticle levels and their correction for the basis, and our own scripts extrapolate them in k-points and interpolate them onto a denser mesh of k-points.", "The remaining notes are on the crystal's structure and ground state.", "An estimate puts this formula's other structure higher. It rests on a stored DFT result in the DFT code's r²SCAN, shifted by a fit to the scale of the DFT code's r²SCAN+rVV10. Only the shift depends on a structure that a learned potential relaxed."]}, "run_times": {"this_property": ["G₀W₀@r²SCAN quasiparticle energies with their ground state (8 atoms, 25 k-points, 681 bands, 100 eV screening cutoff): 39 s on 4 vCPUs (Intel Xeon).", "G₀W₀@r²SCAN quasiparticle energies with their ground state (8 atoms, 50 k-points, 681 bands, 100 eV screening cutoff): 15 s on 16 vCPUs (Intel Xeon).", "r²SCAN+rVV10 single point with band energies (8 atoms, 32 k-points, bands at 8 k-points): 11 s on 4 vCPUs (Intel Xeon).", "G₀W₀@r²SCAN quasiparticle energies without the basis correction, with their ground state (8 atoms, 50 k-points, 681 bands, 100 eV screening cutoff): 56 s on 4 vCPUs (Intel Xeon).", "G₀W₀@r²SCAN quasiparticle energies with the basis correction, with their ground state (8 atoms, 50 k-points, 385 bands, 100 eV screening cutoff): 41 s on 4 vCPUs (Intel Xeon).", "r²SCAN single point, 2 runs (8 atoms): 8 s (32 k-points) and 15 s (196 k-points) on 4 vCPUs (AMD EPYC).", "r²SCAN single point with band energies, 2 runs (8 atoms, 32 k-points): 7 s (bands at 6 k-points) and 15 s (bands at 39 k-points) on 4 vCPUs (AMD EPYC).", "r²SCAN+SOC single point with band energies (8 atoms, 32 k-points, with a search for the band edges over many further k-points): 12 s on 16 vCPUs (Intel Xeon).", "Together these used 20 vCPU-minutes."]}}